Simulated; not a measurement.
{"formula": "V(PO4)Cl", "space_group": "C2/c", "property": "relaxed structure and formation energy", "method": {"name": "r²SCAN+U (U = 1 eV on V)", "program": "dft", "known_error": "On oxides and halides with a U in our tests, it missed measured formation enthalpies by 0.03 eV per atom and volumes by 1% on average. Its competing phases and elements may have used any of our builds. Put on one zero, their energies agreed within 0.13 meV per atom in nine of ten, but about one magnetic run in fifty ended in another state."}, "notes": ["A learned potential took the relaxation's first steps, and DFT finished it. No distortion of lower symmetry was looked for, except any that an order of spins or orbitals brings, so the crystal may be unstable against one.", "The hull is built from a list of measured and predicted phases of these elements, in the same method. Most of those were relaxed by a learned potential and then loosely by DFT, which in a few left the potential's cell as it was.", "The energies of the metals with a U, and of O₂, F₂ and Cl₂, each have a shift that is fitted to measured formation enthalpies.", "A label such as O1 counts that element's sites, in the structure's order.", "The formation energy is relative to V's fitted energy, black P (measured enthalpies usually start from red P or else from white P, which lies higher), O₂'s fitted energy and Cl₂'s fitted energy.", "Our list of phases has no other structure of this formula, so none was compared.", "Its gap is called direct or indirect in the zone of the magnetic cell, which is twice as large as the crystal's primitive cell and folds its bands.", "In our tests on six oxides and oxyhalides of Ti or V with one d electron, the gap in r²SCAN with a U was 0.1 to 0.7 eV too narrow in three, but about 0.8 too wide in the three whose measured gaps are only 0.1 to 0.2 eV.", "r²SCAN+U can choose the wrong magnetic order, or give one to a crystal that really has none.", "A U can give moments to a compound with one d electron that really has none, as it does the metal SrVO₃, and VO₂, whose ions really pair."], "caution": "Some of these results are doubtful; see the notes after them.", "values": {"formation_energy_eV_per_atom": -2.228, "energy_above_hull_meV_per_atom": 33, "band_gap_eV": 1.25, "gap_is_direct": false, "least_direct_gap_eV": 1.29, "density_g_per_cm3": 3.13, "volume_Å3_per_atom": 13.72, "magnetic_order": "antiferromagnetic", "kind_of_order_is_decided_in_this_method": true, "net_moment_μB_per_formula_unit": 0.0, "dimensions_of_bonding": 3, "is_polar": false, "nearest_neighbours_Å": {"P–O": 1.51, "V–O": 1.83, "V–Cl": 2.38}, "neighbours": {"V": "4 O (2 at 1.83 and 2 at 1.95 Å) and 2 Cl at 2.38 Å [VO₄Cl₂ octahedron]", "P": "4 O (2 at 1.51 and 2 at 1.56 Å)", "O1": "1 P at 1.51 Å and 1 V at 1.95 Å (P–O–V 149°)", "O2": "1 P at 1.56 Å and 1 V at 1.83 Å (P–O–V 148°)", "Cl": "2 V at 2.38 Å (121° apart)"}, "lowest_mixture_of_other_formulas": [{"formula": "VP2O7", "space_group": "P-1", "share_of_atoms": 0.714, "formation_energy_eV_per_atom": -2.462, "structure_is_from": "Alexandria"}, {"formula": "VOCl2", "space_group": "C2/c", "share_of_atoms": 0.286, "formation_energy_eV_per_atom": -1.762, "structure_is_from": "the Materials Project"}], "energy_above_that_mixture_meV_per_atom": 33}, "structure": {"cell": {"a": 7.331, "b": 7.47, "c": 7.607, "beta": 112.71}, "sites": [["V", "4c", 0.25, 0.25, 0], ["P", "4e", 0, 0.0864, 0.25], ["O", "8f", 0.0614, 0.2008, 0.1183], ["O", "8f", 0.1719, 0.0412, 0.8672], ["Cl", "4e", 0, 0.5924, 0.25]], "relaxed_in": "r²SCAN+U (U = 1 eV on V)", "before_relaxation": {"source": "a calculated one, made by putting other elements into a structure from the Materials Project or the Crystallography Open Database and relaxing it with the learned potential PET-OMat", "space_group": "C2/c", "cell": {"a": 7.445, "b": 7.573, "c": 7.7, "beta": 112.8}, "sites": [["V", "4c", 0.25, 0.25, 0], ["P", "4e", 0, 0.0873, 0.25], ["O", "8f", 0.0657, 0.2023, 0.1229], ["O", "8f", 0.1709, 0.0378, 0.8706], ["Cl", "4e", 0, 0.5936, 0.25]]}}, "notes_on_the_results": {"notes": ["Through its 4 O and 2 Cl, V shares corners with 2 V (V–Cl–V 121°) and 4 P. Through its 4 O, P shares corners with 4 V.", "Occupations of the d shells' natural orbitals, out of 1 for each spin, with U = 1 eV on V: V, majority 0.99, 0.35, 0.29, 0.24, 0.22 and minority 0.30, 0.27, 0.18, 0.17, 0.11.", "The electrons with a U may settle in several states, and this is the lowest that a search found in this cell."]}, "run_times": {"relaxation_and_ground_state": ["r²SCAN+U single point, 18 runs: from 5 s (14 atoms, 75 k-points, light settings) to 93 s (14 atoms, 243 k-points, spin-polarised) on 4 vCPUs, summing to 7.8 min.", "r²SCAN+U single point (14 atoms, 240 k-points, spin-polarised): 13 s on 16 vCPUs (AMD EPYC).", "r²SCAN+U single point (28 atoms, 120 k-points, spin-polarised): 3 s on one H100 GPU.", "r²SCAN+U search for the lowest filling of the orbitals, 2 runs (spin-polarised, light settings): 9 s (28 atoms, 6 k-points) and 30 s (14 atoms, 12 k-points) on 4 vCPUs (AMD EPYC).", "r²SCAN+U relaxation (14 atoms, 96 k-points, spin-polarised, 7 steps): 58 s on 4 vCPUs (Intel Xeon 6975P-C).", "r²SCAN+U single point with band energies, 2 runs (28 atoms, 120 k-points, spin-polarised): 4 s (bands at 39 k-points) and 4 s (bands at 84 k-points) on one H100 GPU.", "Together these used 41 vCPU-minutes and 11 s of an H100."]}}